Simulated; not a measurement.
{"formula": "DyCoSi", "space_group": "Pnma", "property": "electric field gradients and quadrupole couplings", "method": {"name": "r²SCAN", "program": "our DFT code", "known_error": "In our tests on 74 crystals, none a known magnet or with a U, 83 quadrupole couplings lay typically 10% from the measured ones, but small ones can be far off, and in four salts with nearly degenerate d orbitals Fe's Mössbauer splittings were mostly 1.6 to 3 times too large."}, "notes": ["The gradients are for atoms at rest. Vzz is the tensor's principal value of largest size. A coupling is the size of eQVzz/h, for the isotope's tabulated quadrupole moment Q (Stone, IAEA, INDC(NDS)-0833, 2021).", "The gradients are those of the magnetic state, whose order, uneven filling of the orbitals or slight distortion can give a site a gradient or an asymmetry that the structure's symmetry forbids. Where it makes a site's atoms differ, the largest is given. An NQR line leaves out the hyperfine field of that order, which would split it.", "In our tests on five metals of lanthanides with 4f in the core, each relaxed in both codes, our DFT code's and VASP's gradients at atoms other than the lanthanide and Pt differed by up to a quarter, and small ones and their asymmetries by more.", "Any hyperfine field from the 4f moments of Dy is left out.", "The remaining notes are on the crystal's structure and ground state.", "A real form can lie above another if it is made at high pressure or temperature. DFT can also misrank two forms, as r²SCAN puts rutile above anatase, and hcp Co above bcc.", "Dy is calculated as trivalent, with its 4f electrons held in the core, so their moment and levels are left out. Its PAW file is pslibrary's, regenerated with an added f projector that was set by agreement with VASP.", "r²SCAN puts the magnetic metals Cr, Fe and Co too low in energy beside many of their compounds, so one that has been made can seem unstable, most of all where that element is among its competing phases.", "r²SCAN can give a metal moments that are too large, or that the real one lacks, and can choose the wrong order."], "caution": "Some of these results are doubtful; see the notes after them.", "values": {"sites": {"Dy": {"Vzz_1e21_V_per_m2": null}, "Co": {"Vzz_1e21_V_per_m2": 4.76, "asymmetry": 0.98, "isotope": "59Co", "quadrupole_coupling_size_MHz": 48.3, "highest_NQR_line_MHz": 9.3}, "Si": {"Vzz_1e21_V_per_m2": 1.63, "asymmetry": 0.12}}}, "structure": {"cell": {"a": 6.932, "b": 4.217, "c": 6.779}, "sites": [["Dy", "4c", 0.0233, 0.25, 0.1888], ["Co", "4c", 0.3516, 0.25, 0.9313], ["Si", "4c", 0.1927, 0.25, 0.6073]], "relaxed_in": "r²SCAN", "starting_structure": "a measured one from the Crystallography Open Database"}, "ground_state": {"method": "r²SCAN", "program": "our DFT code", "energy_above_hull_meV_per_atom": 42, "magnetic_order_without_4f_moments": "antiferromagnetic"}, "notes_on_the_results": {"notes": ["In 10²¹ V/m², Vzz comes out as +12.4 (asymmetry 0.71) at Dy. That isn't given as a value, since the 4f electrons are frozen as a round shell, which leaves out their own gradient.", "By Löwdin's projections, Co's d orbitals hold 7.90 electrons, and dxy + dx²−y² − (dxz + dyz)/2 − dz² is +0.12, with z along the axis of Vzz. These counts move charge from anions to cations, so they compare only between sites with like neighbours, and to about 0.03 electron. A positive imbalance makes Vzz more positive, but uneven p orbitals, which aren't counted, often outweigh it.", "At Si, a coarser mesh of k-points may change the gradient by up to a quarter, or by 0.04 × 10²¹ V/m² where it is small.", "Where the asymmetry is near 1, Vzz's sign and axis say little.", "The remaining notes are on the crystal's structure and ground state.", "The crystal lies 42 meV per atom above another structure of this formula, one built by analogy with a form of TbCoSi, in space group P4/nmm."]}, "run_times": {"this_property": ["Our DFT code, r²SCAN single point with electric field gradients, 2 runs (12 atoms, spin-polarised): 50 s (450 k-points) and 74 s (924 k-points) on 16 vCPUs (AMD EPYC).", "Our DFT code, r²SCAN single point (12 atoms, 450 k-points, spin-polarised): 53 s on 16 vCPUs (AMD EPYC).", "Together these used 47 vCPU-minutes."]}}